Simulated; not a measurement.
{"formula": "Mn(BH4)2", "space_group": "I4_1/acd", "property": "electric field gradients and quadrupole couplings", "method": {"name": "r²SCAN", "program": "dft", "known_error": "In our tests on 74 crystals, none a known magnet or with a U, 83 quadrupole couplings lay typically 10% from the measured ones, but small ones can be far off, and in four salts with nearly degenerate d orbitals Fe's Mössbauer splittings were mostly 1.6 to 3 times too large."}, "notes": ["The gradients are for atoms at rest. Vzz is the tensor's principal value of largest size. A coupling is the size of eQVzz/h, for the isotope's tabulated quadrupole moment Q (Stone, IAEA, INDC(NDS)-0833, 2021). A site's number counts its element's sites in the structure's order.", "The gradients are those of the magnetic state, whose order, uneven filling of the orbitals or slight distortion can give a site a gradient or an asymmetry that the structure's symmetry forbids. Where it makes a site's atoms differ, the largest is given. An NQR line leaves out the hyperfine field of that order, which would split it.", "Our tests had no ²H.", "The remaining notes are on the crystal's structure and ground state.", "r²SCAN can choose the wrong magnetic order, or give one to a crystal that really has none."], "caution": "The crystal's structure or ground state is in some doubt; see the notes after the results.", "structure": {"origin_choice": 2, "cell": {"a": 7.661, "c": 12.021}, "sites": [["Mn", "8a", 0, 0.25, 0.375], ["B", "16e", 0.0209, 0, 0.25], ["H", "32g", 0.0748, 0.0073, 0.8317], ["H", "32g", 0.1149, 0.1275, 0.2376]], "relaxed_in": "r²SCAN", "starting_structure": "a calculated one from the Materials Project"}, "values": {"sites": {"Mn": {"Vzz_1e21_V_per_m2": -0.17, "asymmetry": 0.05, "isotope": "55Mn", "quadrupole_coupling_size_MHz": 1.35, "highest_NQR_line_MHz": 0.406}, "B": {"Vzz_1e21_V_per_m2": 0.39, "asymmetry": 0.06, "Vzz_axis": "at 51° to the line to its nearest atom, an H", "isotope": "11B", "quadrupole_coupling_size_MHz": 0.387, "highest_NQR_line_MHz": 0.194}, "H1": {"Vzz_1e21_V_per_m2": 1.68, "asymmetry": 0.25, "isotope": "2H", "quadrupole_coupling_size_MHz": 0.116, "highest_NQR_line_MHz": 0.094}, "H2": {"Vzz_1e21_V_per_m2": 1.74, "asymmetry": 0.2, "isotope": "2H", "quadrupole_coupling_size_MHz": 0.12, "highest_NQR_line_MHz": 0.096}}}, "ground_state": {"method": "r²SCAN", "program": "dft", "energy_above_hull_meV_per_atom": 0, "magnetic_order": "antiferromagnetic"}, "notes_on_the_results": {"notes": ["Among the atoms of B, Vzz lies along 4 different directions.", "By Löwdin's projections, B's p orbital along the axis of Vzz holds 0.98 electrons, and the two across it 0.93 each on average. These counts move charge from anions to cations, so they compare only between sites with like neighbours, and to about 0.03 electron. In our tests an imbalance of under 0.2 electron followed the gradient poorly.", "The remaining notes are on the crystal's structure and ground state.", "The crystal's relaxation began in space group Fddd with 44 atoms in the primitive cell, and ended within 0.03 Å of the higher symmetry of space group I4_1/acd.", "Without a U, the gap in r²SCAN of a compound with moments on an open d shell can be several times too narrow."]}, "run_times": {"this_property": ["r²SCAN single point with electric field gradients (44 atoms, 5×5×5 k-mesh, spin-polarised): 22 s on 16 vCPUs (AMD EPYC).", "r²SCAN single point (44 atoms, 5×5×5 k-mesh, spin-polarised): 32 s on 16 vCPUs (AMD EPYC).", "Together these used 14 vCPU-minutes."]}}